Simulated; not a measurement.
{"film": "amorphous Ga–Zn oxide (Ga:Zn = 1:2)", "defect": "one H in an oxygen vacancy", "method": "Plane-wave PAW DFT in VASP 6.6.1, with the potentials In_d, Ga_d_GW, Zn, O and H, at 450 eV, in a periodic amorphous cell of about 72 metal atoms, made self-consistent at the one k-point (¼, ¼, ¼). Each run begins with a rough one in PBEsol, which in a charged cell gives a BRMIX warning, as it starts from neutral atoms. Every run is a single point at a structure that r²SCAN relaxed in our DFT code, in a cell that a learned potential had quenched. A defect's structure is a minimum from a search about one site. It needn't be the lowest there, nor its charge the stable one. The cell has one defect for about 100 O, and a uniform background cancels any charge. Its O are matched to the perfect film's by the least movement, which also names any vacant site, and a distance from the defect is from the nearest of that site and its H. r²SCAN and LAK are meta-GGAs, and HSE06 is a screened hybrid. A quadrupole coupling, as NMR sees it, is C_Q = eQV_zz/h, where V_zz is the largest principal value in size of the electric field gradient at the nucleus, with the atoms at rest and no spin. η is that tensor's asymmetry, from 0 to 1, and near 1 the sign of C_Q means little. Q is 2.85783 for ²H, −25.58 for ¹⁷O, 772 for ¹¹⁵In, 107 for ⁷¹Ga and 122 for ⁶⁷Zn, in mb (Pyykkö, Mol. Phys. 116, 1328, 2018), the last good to 8%. The cores are frozen, so their polarisation is left out. The atoms described are any H, any hydroxyl's O, the nearest metal to any H on metal and, where electrons are trapped, the nearby metal or pair of metals whose spheres gain most s electrons in r²SCAN. Beside an H, those must also match the metals that hold the electrons in our DFT code. If that leaves no O or no metal, the most changed one is added, which is that within 4 Å whose 1s level the defect moves most, up or down. In, Ga and Zn count as bonded to O within 2.65, 2.35 and 2.5 Å, and to H within 2.45, 2.2 and 2.25, and H to O within 1.3.", "film's_making": "The film is modelled by 7 cubic, periodic and stoichiometric cells of 156 atoms, with no surface and no hydrogen of their own. A learned potential cooled each from a melt, at 30 K/ps from 1,900 to 700 K, at no pressure. Most compositions were cooled more slowly, but those like this one then tend to crystallise. 1 more of this film's cells was dropped for beginning to crystallise. r²SCAN relaxed the cells to zero pressure, though a cube keeps a shear stress of about 1 GPa, and aged them: it put a vacancy (neutral, and +2) or a proton at each O, or a hydride beside each metal atom, relaxed, undid that and relaxed again, and kept any form that was over 0.04 eV lower with no O–O or metal–metal bond. A wider search can still find lower ones. A sputtered or ALD film isn't made so, and its structure may differ.", "known_errors": "Against PySCF's r²SCAN with all electrons in 11 small molecules, the gradients at In, Ga and Zn were on average 10 to 12% too small with the usual potentials, and 2 to 4% with semicore ones, which free the next s and p shells. With either they were about 4% too small at O, and 3% too large at H. In four cells of amorphous InGaZnO₄, semicore potentials raised In's by 10%, Ga's by 9% and Zn's by 4%. No value here is corrected for that. In five defects' cells with the usual potentials, a cutoff of 600 eV or four k-points moved an element's in r²SCAN by under 1% on average. No larger cell was tried, and no second code has repeated a film.", "lab_check": "Against seven measured couplings of Zn, Ga and O in crystalline oxides and hydroxides, r²SCAN's median miss was 20%, which misses our bar of 15%, LAK's 20% and HSE06's 18%. r²SCAN's were 20 to 26% too small at three Ga, 43% at the one Zn, and up to 17% too large at three O. With semicore potentials, which we tried afterwards, its median miss was 18%. We found none at In or H, or in a film.", "series": "Quadrupole couplings: single H atoms in oxygen vacancies in amorphous Ga–Zn oxide (Ga:Zn = 1:2)", "cell": {"name": "cell 2, site 108", "atoms_with_no_defect": "Ga24 Zn48 O84", "side_Å": 12.45, "film's_density_g/cm³": 5.14}, "charge": "+1", "hydrogen_is": "H on metal", "metals_about_the_vacant_site_in_the_perfect_film": "Ga2Zn2", "atoms_within_4_Å_of_the_defect_or_described_below,_by_their_numbers_in_this_cell,_xyz_in_Å": "the vacant site: 0.21 -0.49 -0.04; H 155: 0.00 0.00 0.00; Ga 17: 1.27 0.84 -0.25; Zn 33: -2.03 -1.51 0.06; O 88: -2.66 0.42 0.32; O 118: 2.88 -0.10 -0.33; Zn 52: 0.75 -2.93 -1.17; O 97: -1.26 -2.15 1.72; O 146: 1.37 1.81 -1.82; Zn 34: -1.87 1.85 1.26; O 132: -0.25 0.88 2.78; O 112: 1.62 2.27 1.00; O 145: -1.18 -2.90 -1.38; O 131: 1.26 -3.39 0.62; O 135: -1.22 0.53 -2.96; O 106: 1.78 -1.95 -2.50; O 90: 2.11 -1.23 2.52; O 72: -1.03 3.39 0.24; Ga 11: -0.36 -3.75 1.42; Ga 19: 0.20 1.66 -3.21; Ga 6: 3.34 -1.10 -1.78; Ga 22: 0.91 -0.44 3.55; Ga 15: 1.03 2.21 2.77; Zn 48: 3.61 -0.43 1.42", "about_this_form": ["The film doesn't go back once this defect is undone, so its changes include a lasting rearrangement."], "nuclei": [{"nucleus": "²H of atom 155", "is": "an H on metal", "neighbours_(and_how_many_O_each_metal_has)": "Ga at 1.54 Å (3 O); nearest O at 2.71 and 2.90 Å", "C_Q_MHz": {"r²SCAN": 0.083, "LAK": 0.087, "HSE06": 0.084}, "η": {"r²SCAN": 0.05, "LAK": 0.05, "HSE06": 0.06}}, {"nucleus": "¹⁷O of atom 145", "is": "the most changed O within 4 Å", "neighbours_(and_how_many_O_each_metal_has)": "Zn at 1.94 Å (4 O), Zn at 2.03 Å (4 O), Ga at 2.08 Å (5 O), Zn at 2.17 Å (4 O)", "from_the_defect_Å": 3.08, "in_the_perfect_film": "Ga at 1.92 Å (5 O), Zn at 1.93 Å (4 O), Zn at 1.94 Å (4 O)", "moved_from_there_Å": 0.3, "in_the_perfect_film_in_r²SCAN": {"C_Q_MHz": 5.04, "η": 0.89}, "C_Q_MHz": {"r²SCAN": -1.63, "LAK": -1.71, "HSE06": -1.67}, "η": {"r²SCAN": 0.08, "LAK": 0.07, "HSE06": 0.07}}, {"nucleus": "⁷¹Ga of atom 17", "is": "the nearest metal to an H on metal", "neighbours": "O at 1.85, 1.86 and 1.93 Å; H at 1.54 Å; nearest metal Zn at 3.15 Å", "from_the_defect_Å": 1.54, "in_the_perfect_film": "O at 1.81, 1.84, 1.87 and 1.89 Å; nearest metal Ga at 3.00 Å", "moved_from_there_Å": 0.25, "in_the_perfect_film_in_r²SCAN": {"C_Q_MHz": -7.8, "η": 0.61}, "C_Q_MHz": {"r²SCAN": -28.6, "LAK": -28.4, "HSE06": -29.3}, "η": {"r²SCAN": 0.36, "LAK": 0.36, "HSE06": 0.37}}], "other_atoms_within_4_Å": {"columns": "the atom (and its neighbours), its distance from the defect in Å, C_Q in MHz in the perfect film in r²SCAN, the same here in r²SCAN, LAK and HSE06, and η here in r²SCAN", "rows": ["Zn 33 (4 O) 2.45 -15.3 23.3 23.7 23.7 0.79", "O 88 (GaZn2) 2.72 4.58 5.10 4.77 5.26 0.64", "O 118 (Ga2Zn) 2.72 5.01 5.21 4.80 5.45 0.63", "Zn 52 (4 O) 2.74 24.8 31.8 32.4 32.3 0.24", "O 97 (Ga2Zn, was Ga3) 2.83 4.72 5.11 4.70 5.33 0.68", "O 146 (Ga2Zn) 2.91 5.39 5.20 4.87 5.41 0.45", "Zn 34 (4 O) 2.91 26.7 34.6 35.2 35.1 0.66", "O 132 (Ga2Zn2) 2.93 -2.60 2.72 2.55 2.84 0.85", "O 112 (Ga2Zn2) 2.96 -3.34 -2.96 -2.86 -3.10 0.89", "O 131 (GaZn3) 3.15 2.23 2.46 2.34 2.53 0.67", "O 135 (GaZn2) 3.24 3.92 2.75 2.63 2.78 0.22", "O 106 (GaZn3) 3.26 2.08 2.87 2.60 3.01 0.22", "O 90 (GaZn2) 3.27 4.95 4.98 4.60 5.15 0.79", "O 72 (GaZn2) 3.55 5.16 5.49 5.10 5.72 0.37", "Ga 11 (4 O) 3.61 -10.9 -7.1 7.1 -7.5 1.00", "Ga 19 (4 O) 3.62 7.6 -8.8 -8.8 -9.2 0.52", "Ga 6 (4 O) 3.63 19.3 19.0 19.1 20.0 0.74", "Ga 22 (4 O) 3.66 -20.6 29.6 29.7 30.9 0.84", "Ga 15 (4 O) 3.69 21.8 28.9 29.0 29.8 0.75", "Zn 48 (4 O) 3.71 16.8 18.8 19.2 19.1 0.87"]}, "run_times": ["r²SCAN ground state, with core levels and field gradients, in VASP, 2 runs (156 atoms): 435 to 499 s each on 16 vCPUs (AMD EPYC, Intel Xeon).", "LAK ground state, with core levels and field gradients, in VASP (156 atoms): 392 s on 16 vCPUs (Intel Xeon).", "HSE06 ground state, with core levels and field gradients, in VASP (156 atoms): 2,699 s on 16 vCPUs (Intel Xeon)."]}